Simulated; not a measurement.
{"formula": "Ba5(BO3)3Cl", "space_group": "C222_1", "property": "relaxed structure and formation energy", "method": {"name": "r²SCAN", "program": "dft", "known_error": "On oxides and halides in our tests, it missed measured formation enthalpies by 0.07 eV per atom and volumes by 1% on average. Its competing phases and elements may have used any of our builds. Put on one zero, their energies agreed within 0.13 meV per atom in nine of ten, but about one magnetic run in fifty ended in another state."}, "notes": ["A learned potential took the relaxation's first steps, and DFT finished it. No distortion of lower symmetry was looked for, except any that an order of spins or orbitals brings, so the crystal may be unstable against one.", "The hull is built from a list of measured and predicted phases of these elements, in the same method. Most of those were relaxed by a learned potential and then loosely by DFT, which in a few left the potential's cell as it was.", "A label such as Ba1 counts that element's sites, in the structure's order.", "The formation energy is relative to bcc Ba, α-rhombohedral B, O₂ molecules and Cl₂ molecules.", "Our list of phases has no other structure of this formula, so none was compared.", "The gap in r²SCAN is typically 20 to 30% too narrow, by our tests."], "structure": {"cell": {"a": 10.491, "b": 14.918, "c": 7.914}, "sites": [["Ba", "4a", 0.2392, 0, 0], ["Ba", "4b", 0, 0.3631, 0.25], ["Ba", "4b", 0, 0.6411, 0.25], ["Ba", "8c", 0.1349, 0.1297, 0.5575], ["B", "4a", 0.6267, 0, 0], ["B", "8c", 0.1945, 0.2095, 0.9692], ["O", "4a", 0.4938, 0, 0], ["O", "8c", 0.1208, 0.1492, 0.8804], ["O", "8c", 0.1433, 0.2917, 0.0142], ["O", "8c", 0.1796, 0.3117, 0.5098], ["O", "8c", 0.1901, 0.4992, 0.8471], ["Cl", "4b", 0, 0.0471, 0.25]], "relaxed_in": "r²SCAN", "before_relaxation": {"source": "a calculated one from the Materials Project", "space_group": "C222_1", "cell": {"a": 10.607, "b": 15.136, "c": 7.991}, "sites": [["Ba", "4a", 0.2388, 0, 0], ["Ba", "4b", 0, 0.363, 0.25], ["Ba", "4b", 0, 0.6411, 0.25], ["Ba", "8c", 0.1345, 0.1296, 0.5564], ["B", "4a", 0.6275, 0, 0], ["B", "8c", 0.1945, 0.2095, 0.9686], ["O", "4a", 0.4947, 0, 0], ["O", "8c", 0.1208, 0.1495, 0.8808], ["O", "8c", 0.1436, 0.2913, 0.0143], ["O", "8c", 0.1793, 0.3113, 0.5079], ["O", "8c", 0.1911, 0.4985, 0.8474], ["Cl", "4b", 0, 0.0471, 0.25]]}}, "values": {"formation_energy_eV_per_atom": -3.048, "energy_above_hull_meV_per_atom": 0, "cohesive_energy_eV_per_atom": 6.14, "band_gap_eV": 4.28, "gap_is_direct": false, "least_direct_gap_eV": 4.39, "density_g_per_cm3": 4.82, "volume_Å3_per_atom": 17.2, "magnetic_order": "none", "dimensions_of_bonding": 3, "is_polar": false, "nearest_neighbours_Å": {"B–O": 1.38, "Ba–O": 2.58, "Ba–Cl": 3.07}, "neighbours": {"Ba1": "7 O at 2.67 to 2.94 Å and 2 Cl at 3.27 Å", "Ba2 and Ba3": "8 O at 2.62 to 2.99 Å [more O from 3.53 Å]", "Ba4": "6 O (5 at 2.58 to 2.78 and 1 at 3.14 Å) and 2 Cl at 3.07 and 3.36 Å", "B1 and B2": "3 O at 1.38 to 1.40 Å", "O1 and O5": "1 B at 1.38 to 1.39 Å and 5 Ba at 2.67 to 3.14 Å", "O2 and O3": "1 B at 1.38 Å and 3 Ba at 2.58 to 2.76 Å", "O4": "1 B at 1.40 Å and 4 Ba at 2.77 to 2.94 Å", "Cl": "6 Ba (2 at 3.07, 2 at 3.27 and 2 at 3.36 Å)"}, "shortest_distances_of_other_pairs_Å": {"Ba–B": 3.07, "Ba–Ba": 3.95}, "lowest_mixture_of_other_formulas": [{"formula": "Ba3(BO3)2", "space_group": "C2/c", "share_of_atoms": 0.611, "formation_energy_eV_per_atom": -3.026, "structure_is_from": "our own calculations"}, {"formula": "Ba2(BO3)Cl", "space_group": "P-3m1", "share_of_atoms": 0.389, "formation_energy_eV_per_atom": -3.046, "structure_is_by_analogy": true}], "energy_above_that_mixture_meV_per_atom": -14}, "notes_on_the_results": {"notes": ["Through its 7 O and 2 Cl, Ba1 shares faces with 8 Ba, edges with 2 Ba and 2 B, and corners with 4 Ba and 3 B. Through their 8 O, Ba2 and Ba3 each share faces with 5 Ba, edges with 2 Ba and 2 B, and corners with 6 Ba and 4 B. Through its 6 O and 2 Cl, Ba4 shares faces with 4 Ba, edges with 3 Ba and 2 B, and corners with 8 Ba and 2 B. Through its 3 O, B1 shares edges with 6 Ba, and corners with 3 Ba. Through its 3 O, B2 shares edges with 2 Ba, and corners with 6 Ba.", "The relaxed crystal is itself among the listed phases, one from the Materials Project, and the Materials Project or the COD lists a sample in its space group.", "No moments survive from a start with parallel spins.", "The band gap is indirect, from the zone-boundary point k = (0, 1, 0) to Γ. The least direct gap lies at Γ. Here k is in the reciprocal axes of the conventional cell."]}, "run_times": {"relaxation_and_ground_state": ["The learned potential PET-MAD, first guess at the structure, which DFT may not use (36 atoms): 17 s on 4 vCPUs (AMD EPYC).", "r²SCAN single point, 2 runs (36 atoms): 24 s (72 k-points) and 27 s (3×3×3 k-mesh, spin-polarised) on 16 vCPUs (AMD EPYC).", "r²SCAN relaxation (36 atoms, 3×3×3 k-mesh, 5 steps): 29 s on 16 vCPUs (AMD EPYC).", "r²SCAN single point with band energies, 2 runs (36 atoms, 3×3×3 k-mesh): 26 s (bands at 15 k-points) and 45 s (bands at 46 k-points) on 16 vCPUs (AMD EPYC).", "Together these used 41 vCPU-minutes."]}}